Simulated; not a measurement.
{"formula": "VSb(PO4)2", "space_group": "P2_1/m", "property": "electronic permittivity and Born charges", "method": {"name": "HSE06 perturbation theory, with the ions held, on the structure from r²SCAN+U (U = 1 eV on V), in its magnetic order", "program": "dft", "known_error": "In our tests of HSE06 on 15 magnetic insulators, beside four in which it gave no value or didn't finish, the electronic permittivity was typically 6% from the measured one, and no crystal's mean error was much over 10%, except in two compounds of Eu, whose values were 20 and 51% too high."}, "notes": ["The indices and the reflectance, at normal incidence, hold well below the gap and above the vibrations, and the polarisability is by Clausius and Mossotti's relation. A single permittivity is a mean over directions, and the single index and the reflectance follow from the mean electronic permittivity. The principal indices are listed lowest first, and the birefringence is their spread.", "Tensors have x along a and y in the plane of a and b, and a Born tensor is that of the atom at its site's listed position, with a row for each direction of the field. An element's sites are numbered in the structure's order.", "The structure's stability wasn't tested in HSE06.", "The values leave out spin–orbit coupling.", "The remaining notes are on the crystal's structure and ground state.", "In our tests on oxides, the gap in r²SCAN with a U missed measured ones by 0.5 eV on average, and was about as often too wide as too narrow.", "r²SCAN+U can choose the wrong magnetic order, or give one to a crystal that really has none."], "values": {"electronic_permittivity": 3.34, "refractive_index": 1.83, "principal_refractive_indices": [1.734, 1.84, 1.905], "birefringence": 0.171, "reflectance_below_the_gap": 0.086, "electronic_polarisability_Å3_per_formula_unit": 16.3, "electronic_permittivity_tensor": [[3.07, 0, -0.14], [0, 3.63, 0], [-0.14, 0, 3.32]], "born_charges_e": [{"site": "V", "mean": 3.7, "tensor": [[3.43, 0, -0.11], [0, 4.48, 0], [-0.38, 0, 3.18]]}, {"site": "Sb", "mean": 4.42, "tensor": [[3.6, 0, -0.52], [0, 4.77, 0], [-0.42, 0, 4.88]]}, {"site": "P1", "mean": 3.84, "tensor": [[3.23, 0, -0.13], [0, 3.68, 0], [-0.21, 0, 4.6]]}, {"site": "P2", "mean": 3.99, "tensor": [[3.62, 0, -0.35], [0, 4.11, 0], [0.24, 0, 4.24]]}, {"site": "O1", "mean": -1.85, "tensor": [[-2.39, 0, -0.96], [0, -1.11, 0], [-1.32, 0, -2.06]]}, {"site": "O2", "mean": -1.88, "tensor": [[-2.51, 0, 0.9], [0, -1.43, 0], [0.98, 0, -1.69]]}, {"site": "O3", "mean": -2.0, "tensor": [[-0.9, 0, 0.46], [0, -1.07, 0], [0.61, 0, -4.02]]}, {"site": "O4", "mean": -1.8, "tensor": [[-1.27, 0, 0.47], [0, -1.11, 0], [0.43, 0, -3.03]]}, {"site": "O5", "mean": -2.11, "tensor": [[-1.67, -0.04, 0.6], [-0.23, -3.12, -0.57], [0.43, -0.4, -1.53]]}, {"site": "O6", "mean": -2.1, "tensor": [[-1.73, 0.44, -0.48], [0.66, -3.04, -0.32], [-0.4, -0.34, -1.53]]}]}, "structure": {"cell": {"a": 4.904, "b": 5.867, "c": 11.098, "beta": 102.43}, "sites": [["V", "2e", 0.0508, 0.25, 0.3063], ["Sb", "2e", 0.4999, 0.25, 0.7821], ["P", "2e", 0.5435, 0.25, 0.1244], ["P", "2e", 0.8989, 0.25, 0.5759], ["O", "2e", 0.2198, 0.25, 0.6199], ["O", "2e", 0.2688, 0.25, 0.1653], ["O", "2e", 0.5213, 0.25, 0.9886], ["O", "2e", 0.8221, 0.25, 0.4373], ["O", "4f", 0.2217, 0.5394, 0.3672], ["O", "4f", 0.2643, 0.5489, 0.8085]], "relaxed_in": "r²SCAN+U (U = 1 eV on V)", "starting_structure": "a calculated one from the Materials Project"}, "ground_state": {"method": "r²SCAN+U", "program": "dft", "energy_above_hull_meV_per_atom": 79, "magnetic_order": "antiferromagnetic"}, "run_times": {"this_property": ["HSE06 single point (24 atoms, 16 k-points, spin-polarised): 8.0 min on 16 vCPUs (Intel Xeon).", "HSE06 DFPT permittivity and Born charges with their ground state (24 atoms, 16 k-points, further k-points of its own for the field's response, spin-polarised): 13 min on 32 vCPUs (Intel Xeon).", "Together these used 9.0 vCPU-hours."]}}